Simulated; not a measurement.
{"formula": "NaLiPu2S4", "space_group": "Cmcm", "property": "band gap", "method": {"name": "HSE06, without phonons or spin–orbit coupling", "program": "dft", "known_error": "We have no test on such magnets, and in our tests on four magnetic dioxides of actinides HSE06 missed the measured gap by 0.3 eV on average."}, "notes": ["Spin–orbit coupling, which is left out, splits a partly filled f shell, and may change this gap markedly.", "Coordinates of k are in the reciprocal axes of the conventional cell.", "The remaining notes are on the crystal's structure and ground state.", "A partly filled 5f shell has several states in r²SCAN, and a calculation can end in one that is up to 0.1 eV per atom above the lowest, with another gap and another ranking of the magnetic orders.", "r²SCAN puts the filled 5f levels of plutonium too high and the empty ones too low, so the real gap may be much wider than r²SCAN's.", "r²SCAN can choose the wrong magnetic order, or give one to a crystal that really has none."], "caution": "The crystal's structure or ground state is in some doubt; see the notes after the results.", "structure": {"cell": {"a": 4.062, "b": 13.344, "c": 14.005}, "sites": [["Na", "4c", 0, 0.1035, 0.25], ["Li", "4c", 0, 0.8411, 0.25], ["Pu", "8f", 0, 0.3679, 0.0615], ["S", "4a", 0, 0, 0], ["S", "4c", 0, 0.4405, 0.25], ["S", "8f", 0, 0.2636, 0.6131]], "relaxed_in": "r²SCAN", "starting_structure": "a calculated one from the Alexandria database"}, "values": {"band_gap_eV": 2.0, "gap_type": "indirect", "valence_top_at": "Γ", "conduction_bottom_at": "zone-boundary point k = (0, 1, 0)", "least_direct_gap_eV": 2.14, "least_direct_gap_at": "zone-boundary point k = (0, 1, 0.5)", "band_gap_with_spin_orbit_eV": null}, "ground_state": {"method": "r²SCAN", "program": "dft", "energy_above_hull_meV_per_atom": 56, "band_gap_eV": 0.86, "band_gap_with_spin_orbit_eV": 0.65, "magnetic_order": "antiferromagnetic"}, "notes_on_the_results": {"notes": ["HSE06 with spin–orbit coupling isn't set up here for magnets. The change that the coupling makes in r²SCAN would leave a gap of 1.79 eV, but what it does to this partly filled shell there needn't hold in HSE06.", "The remaining notes are on the crystal's structure and ground state.", "The ground state's moments on plutonium are the spins alone, without the orbital moments that spin–orbit coupling brings. The real moments on plutonium, and their order, may be quite different, or they may vanish."]}, "run_times": {"this_property": ["HSE06 single point with band energies, 2 runs (16 atoms, 24 k-points, bands at 4 k-points, spin-polarised): 12 to 51 min each on 16 vCPUs (Intel Xeon).", "PBEsol+U single point, 2 runs (16 atoms, 12 k-points, spin-polarised): 40 to 84 s each on 4 vCPUs (Intel Xeon).", "PBEsol+U search for the lowest filling of the orbitals (16 atoms, 12 k-points, spin-polarised, light settings): 8.6 min on 4 vCPUs (Intel Xeon).", "Together these used 17 vCPU-hours."]}}